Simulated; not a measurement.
{"formula": "YBi3Mo2O12", "space_group": "C2/c", "property": "refractive index and optical absorption", "method": {"name": "r²SCAN by independent particles, moved to HSE06's gap, without excitons, local fields, phonons or spin–orbit coupling", "program": "dft", "known_error": "In our tests on 54 crystals with direct gaps over 1.2 eV, it missed the refractive index measured below the gap by 3% on average, while Abbe numbers were about a quarter too high, and absorption near the edge was often only half the measured."}, "notes": ["If p, d or f levels of Bi form a band edge, spin–orbit coupling mixes them, which can brighten a weak or forbidden transition, though not one that parity forbids, and can shrink the spread between polarisations.", "The onsets share the error of HSE06's gap. In our tests on 25 oxides of early transition metals to which it gave 2 to 4 eV, HSE06 missed the measured gap, mostly an edge of absorption, by 0.4 eV on average, and was usually too wide.", "Coordinates of k are in the reciprocal axes of the conventional cell.", "The remaining notes are on the crystal's structure and ground state.", "With spin–orbit coupling a gap in r²SCAN is usually too narrow, so it needn't be nearer the real one than the gap without."], "caution": "Some of these results are doubtful; see the notes after them.", "values": {"refractive_index_at_long_wavelengths": 2.25, "electronic_permittivity": 5.06, "refractive_index_at_589_nm": 2.33, "refractive_index_at_589_nm_by_polarisation": {"along b": 2.29, "at 6° from c": 2.34, "nearly perpendicular to the bc plane": 2.37}, "birefringence_at_long_wavelengths": 0.071, "birefringence_at_589_nm": 0.089, "abbe_number": 20, "onset_of_direct_absorption_at_1_per_μm_eV": 3.99, "onset_above_band_gap_eV": 0.06, "onset_of_direct_absorption_at_10_per_μm_eV": 4.05, "direct_absorption_at_589_nm_per_μm": 0, "efficiency_of_an_ideal_solar_cell_0.5_μm_thick_by_direct_absorption_percent": 0.0}, "structure": {"cell": {"a": 17.039, "b": 11.564, "c": 5.514, "beta": 106.67}, "sites": [["Y", "4e", 0, 0.1066, 0.25], ["Bi", "4e", 0, 0.6549, 0.25], ["Bi", "8f", 0.1589, 0.115, 0.934], ["Mo", "8f", 0.1654, 0.3701, 0.4148], ["O", "8f", 0.0569, 0.2126, 0.0098], ["O", "8f", 0.0883, 0.0193, 0.5908], ["O", "8f", 0.0937, 0.4583, 0.205], ["O", "8f", 0.1083, 0.2798, 0.5783], ["O", "8f", 0.2183, 0.2891, 0.241], ["O", "8f", 0.2419, 0.4528, 0.6323]], "relaxed_in": "r²SCAN", "starting_structure": "a guess, made by putting other elements into another crystal's structure, and relaxing or resizing it with learned potentials"}, "ground_state": {"method": "r²SCAN", "program": "dft", "energy_above_hull_meV_per_atom": 0, "magnetic_order": "none"}, "notes_on_the_results": {"notes": ["Every transition is moved up by 0.78 eV, which makes the least direct gap 3.97 eV, as in HSE06. The band gap in HSE06 is 3.94 eV, and without phonons nothing is absorbed between the two.", "The transition across r²SCAN's least direct gap, at a point near k = (0.39, 0.12, −0.49), is forbidden or nearly so: its Kane energy 2|p|²/m is under 0.01 eV. The first transition at that point whose mean Kane energy is 1 eV or more lies 0.11 eV higher. But absorption is strong just above that gap, so the transition across the least direct gap doesn't describe the edge.", "Some polarisation reaches 1 per μm at 3.98 eV, and at 4.17 eV all of them do, a spread of 0.19 eV. The first polarisation lies nearly perpendicular to the ab plane and the last along b, 90° apart.", "Up to 11 eV, the mean ε₂, smoothed by 0.1 eV, has peaks of 3.1 at 4.2 eV, 5.8 at 5.9 eV and 7.5 at 8.0 eV.", "Spin–orbit coupling, which is left out, narrows the least direct gap by 0.19 eV, and may move the onsets by as much.", "The remaining notes are on the crystal's structure and ground state.", "The ground state's band edges weren't searched for again with spin–orbit coupling, so its gap with that may be too wide.", "Without spin–orbit coupling, a wide gap in r²SCAN of an oxide of Bi is typically within about 10% of the measured edge of absorption."]}, "run_times": {"this_property": ["HSE06 single point with band energies (36 atoms, 12 k-points, bands at 6 k-points): 41 s on 16 vCPUs (AMD EPYC).", "r²SCAN single point with independent-particle optics (36 atoms, 36 k-points, 296 bands, k·p interpolation between the k-points): 59 s on 16 vCPUs (AMD EPYC).", "r²SCAN single point with independent-particle optics (36 atoms, 36 k-points, 1 k-point for the optics, 87 empty bands): 26 s on 16 vCPUs (AMD EPYC).", "Together these used 34 vCPU-minutes."]}}